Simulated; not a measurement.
{"formula": "MgS", "space_group": "Fm-3m", "property": "Seebeck coefficient against doping and temperature", "of": {"carriers": "holes"}, "method": {"name": "Boltzmann equation at a constant relaxation time, on r²SCAN's bands with spin–orbit coupling", "program": "The DFT code and BoltzTraP2 26.3.1", "known_error": "In our only tests with gaps over 1 eV in r²SCAN, on three oxides and TiCoSb, whose gaps reach 2.2 eV, it fell short of all 14 measured coefficients, typically by a third."}, "notes": ["BoltzTraP2 interpolated the bands from 206 k-points that symmetry leaves distinct, and misses further points near the edges by about 1 meV.", "Each mass is that of one parabolic band with as many holes and the same conductivity or Seebeck coefficient.", "While one sign of carrier conducts, the coefficient depends on how the relaxation time changes with energy, and not on its length. The second set of values has scattering in proportion to the density of states, which in doped crystals missed measurements by more, nearly always falling short, and sometimes had the wrong sign.", "Doping only moves the Fermi level in the static crystal's bands, which is crude at 10²¹ per cm³. Phonon drag and polarons are left out, and whether the crystal can be so doped or so heated isn't calculated.", "The remaining notes are on the crystal's structure and ground state.", "The gap in r²SCAN is typically 20 to 30% too narrow, by our tests."], "caution": "Some of these results are doubtful; see the notes after them.", "values": {"net_doping_per_cm3": [1e+18, 1e+19, 1e+20, 1e+21], "seebeck_coefficient_microvolt_per_K": {"300 K": [630, 433, 246, 98], "600 K": [738, 540, 344, 164], "900 K": [795, 597, 400, 210]}, "seebeck_coefficient_with_scattering_by_density_of_states_microvolt_per_K": {"300 K": [544, 349, 173, 66], "600 K": [667, 470, 278, 119], "900 K": [732, 534, 338, 160]}, "conductivity_over_relaxation_time_1e18_per_ohm_m_s": {"300 K": [0.023, 0.23, 2.3, 24], "600 K": [0.023, 0.23, 2.3, 24], "900 K": [0.024, 0.24, 2.4, 24]}, "fermi_level_below_the_valence_band_top_eV": {"300 K": [-0.12, -0.06, 0.01, 0.12], "600 K": [-0.3, -0.18, -0.05, 0.1], "900 K": [-0.5, -0.32, -0.14, 0.07]}, "conductivity_mass_in_electron_masses": {"300 K": [1.2, 1.2, 1.2, 1.2], "600 K": [1.2, 1.2, 1.2, 1.2], "900 K": [1.2, 1.2, 1.2, 1.2]}, "seebeck_mass_in_electron_masses": {"300 K": [2.9, 2.9, 3.0, 3.5], "600 K": [3.3, 3.3, 3.4, 3.5], "900 K": [3.4, 3.4, 3.5, 3.5]}, "highest_power_factor_over_relaxation_time_1e10_W_per_m_K2_s": {"300 K": 23, "600 K": 64, "900 K": 100}, "doping_at_that_power_factor_per_cm3": {"300 K": 9e+20, "600 K": 1e+21, "900 K": 1e+21}, "seebeck_coefficient_at_that_power_factor_microvolt_per_K": {"300 K": 104, "600 K": 164, "900 K": 210}, "gap_of_these_bands_eV": 3.43}, "structure": {"cell": {"a": 5.204}, "sites": [["Mg", "4a", 0, 0, 0], ["S", "4b", 0.5, 0.5, 0.5]], "relaxed_in": "r²SCAN", "starting_structure": "a measured one from the Crystallography Open Database"}, "ground_state": {"method": "r²SCAN", "program": "dft", "energy_above_hull_meV_per_atom": 0, "magnetic_order": "none"}, "notes_on_the_results": {"notes": ["The bands have a gap of 3.43 eV, against a gap of 3.46 eV without spin–orbit coupling.", "Within 0.3 eV of their top, the valence bands have maxima at Γ (one valley, shared by 2 bands) and at Γ (one valley, 0.09 eV lower).", "The highest power factor is sought among the dopings of 10¹⁷ to 10²¹ per cm³ that give the coefficient the carriers' own sign, and leave the Fermi level within 0.5 eV of the gap. At 600 and 900 K it is still rising at one of those limits.", "The remaining notes are on the crystal's structure and ground state.", "Learned potentials relaxed some other structures of this formula and put them higher, and DFT didn't calculate them, so one may still be lower."]}, "run_times": {"this_property": ["r²SCAN+SOC single point with band energies, 3 runs (2 atoms, 6×6×6 k-mesh): from 5 s (bands at 45 k-points) to 7 s (bands at 115 k-points) on 4 vCPUs, summing to 18 s.", "BoltzTraP2, band interpolation and Boltzmann transport (2 atoms, 4 bands, 206 irreducible k-points): 8 s on 4 vCPUs (Intel Xeon).", "BoltzTraP2, band interpolation and search for valleys (2 atoms, 4 bands, 206 irreducible k-points): 6 s on 4 vCPUs (Intel Xeon).", "Together these used 2.1 vCPU-minutes."]}}